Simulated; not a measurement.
{"title": "HF breaking the last Si–N back bond of (*N)SiF₃, with a second HF as the proton's relay, on β-Si₃N₄(0001) with 6.0 F and 6.0 NH per nm² (after 2 HF)", "sort": "cleavage of the last back bond", "process": "chemical etching, by neutral molecules or atoms in a vacuum, with no ions, light or solvent", "equation": "(*N)SiF₃ + HF(g) + HF(g) → *NH + HF(g) + SiF₄(g)", "notation": "A star marks an atom that is bound to the rest of the solid, a dot a dangling bond, and (g) one molecule or atom in the gas.", "surface": "β-Si₃N₄(0001) with 6.0 F and 6.0 NH per nm². The surface had already been through (*N)₂(*NH)SiF + HF(g) → (*N)₂SiF₂···*NH₂. Then came (*N)₂SiF₂ + HF(g) → (*N)SiF₃ + *NH. Each earlier step gave the lowest such product that a search found, whatever its barrier.", "molecules": ["HF, hydrogen fluoride"], "series": [{"series": "A molecule breaks one of a surface atom's bonds (the etchant: HF; the surface: β-Si₃N₄(0001) with 6.0 F and 6.0 NH per nm²; the site: 1; the bond: to *N (a back bond); the atom's end groups: F₃; the atom's bonds to the solid: 1; the earlier steps: 2 × HF)", "what_changes": "the proton's relay", "here": "HF"}, {"series": "A molecule breaks one of a surface atom's bonds (the etchant: HF; the proton's relay: HF; the atom's end groups: F₃; the atom's bonds to the solid: 1; the earlier steps: 2 × HF; the kind of bond: one to the solid)", "what_changes": "the surface and its site", "here": "β-Si₃N₄(0001) with 6.0 F and 6.0 NH per nm²; site 1; (*N)SiF₃; bond to *N (a back bond)"}, {"series": "A molecule breaks one of a surface atom's bonds (the etchant: HF; the proton's relay: HF; the surface: β-Si₃N₄(0001) with 6.0 F and 6.0 NH per nm²; the site: 1; the atom's end groups at first: F; the kind of bond: one to the solid; the earlier steps' gas: HF)", "what_changes": "the number of earlier steps on that atom, and where an atom has unlike bonds the one that breaks", "here": "2, (*N)SiF₃, bond to *N (a back bond)"}], "method": {"slab": "The slab was cut from the bulk crystal, with five atomic planes. Its lowest layers are held at the bulk's places, and their cut bonds are capped with H. Its top was annealed with the learned potential PET-MAD-S 1.6, and r²SCAN+rVV10 then chose among several forms. For this record DFT relaxed all but the 60 held atoms of the slab's 145 (Si₄₅N₆₀H₂₉F₁₁), in a periodic cell of 13.16 by 13.16 Å at 120° (1.50 nm²) that is 25 Å high. The cell's sides and the held atoms' places were set beforehand, with our DFT code, another plane-wave PAW code.", "dft": "Plane-wave PAW DFT in VASP 6.6.1, with a cutoff of 500 eV, the Γ point alone, Gaussian smearing of 0.01 eV and a dipole correction. Each gas is one molecule in a box, at the same cutoff. The PAW datasets are VASP's F_GW_new, H_GW, N_GW_new and Si, whose projectors are applied in real space on slabs. Structures were converged on r²SCAN+rVV10's own forces, to 0.03 eV/Å unless a doubt says otherwise, by our optimiser, in which a learned potential only chooses the next point. Each energy is then a single point from a fresh start, with its total moment held at a whole number. Where a closed shell on a slab had orbitals that polarise easily, or a narrow gap, a start with opposed moments was tried too, and a triplet if that won, if the gap was narrow or, in r²SCAN+rVV10, if one atom had filled and empty levels close together. A molecule with a small gap was tried at other total moments. Other methods began from r²SCAN+rVV10's moments, and on a slab kept an open shell's total. The lowest state is given, and that search can miss a lower one. The values in HSE06-D3(BJ), rev-vdW-DF2 and RPBE are such single points on r²SCAN+rVV10's structures, and not those methods' own minima or saddles. RPBE has no dispersion term, so can put a state that dispersion binds, as it does a large adsorbed molecule, far too high. Short launches in RPBE start each run, seed its spins, and print the charges of r²SCAN+rVV10's orbitals, which they then hold still. Their energies and forces, of which VASP can warn, aren't used. HSE06's exact exchange is on VASP's coarser grid (PRECFOCK = Fast), which by an estimate puts about 1% of such cases off by 0.02 to 0.05 eV, or over 10% of a small value.", "search": "Paths were searched with the potential PET-MAD (PET-MAD-S 1.6, learned from r²SCAN without spin), with D3(BJ) added. From 1 choice of reacting atoms it relaxed 154 poses with the bonds half made, tried to climb from 4 of them to saddles, and drove the bonds from 16 other starts, and found 16 paths, repeats included. 2 of the lowest paths were then tried in DFT. The record gives one that runs downhill from the gas if there is one, and otherwise the lowest, preferring those without side reactions. Each saddle has a negative curvature in DFT, and was followed down on both sides. A lower path, or another reaction altogether, may exist. Any barrier between the gas and the path's start wasn't searched for in DFT. Beside those counts, a second search from 23 new starts, with another learned potential, offered DFT one further path. The lowest product was also sought by a second search, from new starts. Adsorbed forms were then sought again, by 350 relaxations on PET-MAD, this time also keeping those in which a proton passes to a base. Some began on the nearby NH₂ groups, which was only tried for hydrogen halides. DFT relaxed none of the new forms.", "clusters": "A value “on a cluster” is the slab's in HSE06-D3(BJ), plus the named method's less HSE06-D3(BJ)'s on H8F5NSi3, which is cut from each structure around the reacting atoms, with H on its 6 cut bonds. A gas is its own cluster. Those runs are PySCF's, all-electron and scalar-relativistic (X2C), with density fitting and no counterpoise correction. The functionals are in x2c-TZVPPall with added diffuse functions, and the VV10 and rVV10 terms are evaluated on densities that were converged without them. CCSD(T) is on restricted Hartree–Fock orbitals in x2c-TZVPPall, with a frozen core, and without the empty natural orbitals that MP2 and HSE06 hardly fill. MP2 adds those orbitals and the step to x2c-QZVPPall with diffuse functions, without extrapolating. Whatever the cluster leaves out, such as most of a molecule's binding by dispersion, stays the hybrid's. As a test of the cut, the change from r²SCAN+rVV10 to HSE06-D3(BJ) in the barrier differs by 0.02 eV between cluster and slab, or 2% of that value. In six steps of deposition, ωB97M-V's values on a cluster lay a mean 0.07 eV (6%) from its values on the whole slab in our DFT code, mostly binding more, and 0.19 eV (25%) for one adsorption.", "zero_point_terms": "They are harmonic, from the vibrations of 11 atoms at and around the reacting bonds, with all the others held. DFT's are from central differences of 0.03 Å, which soften the turning of an X–H, so that a free H₂'s or HF's reads up to about 200i cm⁻¹. "}, "known_errors": ["Where 17 saddles from the same search were set against experiments, mostly for small molecules on silicon and metals, r²SCAN+rVV10's energy from the gas was off by 0.38 eV on average (70% of their mean size), and too low in 16. Against seven measured activation energies of eliminations from silanes, halodisilanes and germanes in the gas, r²SCAN+rVV10 with zero-point terms was off by 0.18 eV on average (8%), and missed our mark on the changes between like reactions (0.28 eV off, or about 100% of their mean size). On those molecules ωB97M-V (7%) and CCSD(T) (5%) met our marks. The highest step of one atom's removal didn't predict the measured activation energies of eight whole etches of Si and SiO₂, and missed our mark. Three of those, all by halogens or their atoms, had a stage for which no path to a stable product was found, and the other five were off by 0.8 eV on average (about 80%). These checks, and any counts of repeated searches, are from calculations in our DFT code, another code. The quickest 26 of 28 steps that were searched afresh in both codes had the same sort of outcome, though in one a search found only a part of the path. Their r²SCAN+rVV10 barriers and other energies differed by a mean 0.018 eV (under 2%), and by at most 0.05 eV but for two reaction energies (0.13 and 0.28 eV), whose searches probably found different products. The other 2 weren't compared.", "In a random 44 steps with a whole barrier, a harder search from another seed moved that by a mean 0.04 eV (3%), and lowered no highest saddle by over 0.05 eV, but in two it found only a barrier 0.3 or 0.5 eV (5 or 48%) higher. Of eight with a partial or stray path, it lowered one by 1.05 eV (75% of those barriers' mean). Of 11 with no barrier, it gave a saddle in one. ", "Energies are electronic ones, extrapolated to no smearing, with no zero-point, thermal or entropy terms and no spin–orbit coupling. They hold for this slab and coverage, and the slab's size wasn't varied for this case.", "A lower adsorbed form may still lie nearby. ", "A surface that earlier steps prepared may not be in its lowest form. "], "reacting_bonds": {"mechanism_searched": "The reacting Si atom gains F, and the N atom from which it parts gains H. The proton goes by way of a second HF, which takes it and gives up one of its own.", "site_and_mechanism": "by a relay", "bonds_to_form": ["Si85–F146", "F148–H147", "N94–H149"], "bonds_to_break": ["F146–H147", "F148–H149", "Si85–N94"]}, "outcome": "Two saddles were found on the path.", "values": [{"quantity": "barrier"}, {"quantity": "saddle's energy from the gas"}, {"quantity": "reverse barrier"}, {"quantity": "adsorption energy", "definition": "The energy of the adsorbed complex less that of the reactants apart. It's negative where the gas binds, before it reacts. Only places near the reacting sites were searched.", "eV": {"r²SCAN+rVV10": -0.93, "CCSD(T) on a cluster": -0.72, "HSE06-D3(BJ)": -0.78, "rev-vdW-DF2": -0.81, "RPBE": -0.31, "ωB97M-V on a cluster": -0.77}, "agreement": "The slab's 3 methods with dispersion agree on the sign, and span 0.15 eV, or 16% of r²SCAN+rVV10's value. RPBE, without dispersion, has the same sign as r²SCAN+rVV10.", "zero_point_term_to_add_eV": {"r²SCAN+rVV10": 0.14}}, {"quantity": "reaction energy", "definition": "The energy of the products apart less that of the reactants apart. It's negative where the step releases energy. The surface after was relaxed from this path's end, and may not be in its lowest form.", "eV": {"r²SCAN+rVV10": -0.77, "CCSD(T) on a cluster": -0.8, "HSE06-D3(BJ)": -0.72, "rev-vdW-DF2": -0.79, "RPBE": -1.35, "ωB97M-V on a cluster": -0.75}, "agreement": "The slab's 3 methods with dispersion agree on the sign, and span 0.07 eV, or 9% of r²SCAN+rVV10's value. RPBE, without dispersion, has the same sign as r²SCAN+rVV10.", "zero_point_term_to_add_eV": {"r²SCAN+rVV10": 0.09}}, {"quantity": "reaction energy before anything leaves", "definition": "The energy of the path's end less that of the reactants apart.", "eV": {"r²SCAN+rVV10": -1.46, "CCSD(T) on a cluster": -1.36, "HSE06-D3(BJ)": -1.32, "rev-vdW-DF2": -1.33, "RPBE": -1.28, "ωB97M-V on a cluster": -1.36}, "agreement": "The slab's 3 methods with dispersion agree on the sign, and span 0.14 eV, or 10% of r²SCAN+rVV10's value. RPBE, without dispersion, has the same sign as r²SCAN+rVV10.", "zero_point_term_to_add_eV": {"r²SCAN+rVV10": 0.18}}, {"quantity": "desorption energy of what leaves", "definition": "The energy of the products apart less that of the path's end. It includes the surface's relaxation afterwards, and no barrier to it was searched for.", "eV": {"r²SCAN+rVV10": 0.69, "CCSD(T) on a cluster": 0.56, "HSE06-D3(BJ)": 0.6, "rev-vdW-DF2": 0.54, "RPBE": -0.07, "ωB97M-V on a cluster": 0.61}, "agreement": "The slab's 3 methods with dispersion agree on the sign, and span 0.15 eV, or 22% of r²SCAN+rVV10's value. RPBE, without dispersion, has the opposite sign to r²SCAN+rVV10.", "zero_point_term_to_add_eV": {"r²SCAN+rVV10": -0.09}}], "notes": ["A separate search over sites and conformers found no product of this equation alone that lies more than 0.05 eV below this path's."], "states": {"about": "All of these are r²SCAN+rVV10's, unless a key names another method. An atom's number is its place in the cell, and a bonded neighbour is any atom within about 1.3 times the sum of the covalent radii, which at a saddle can be a mere contact. Energies count from the surface before the step, with any arriving gas far away. An imaginary wavenumber is from DFT's curvature along a direction that the optimiser's model gave, so its size is roughly a lower limit. Stiff vibrations are the harmonic ones above 1300 cm⁻¹, of the atoms around the reacting bonds alone. A slab's gap and edges are those of the whole thin slab at its k-points, surface states and underside included, so they aren't the material's own. Where a molecule has no bound empty level, its LUMO is a state of its box. The dipole is the whole cell's, and is positive where its positive end is on top. Bader's charges are from VASP's smooth valence density, in basins that critic2 found, and in tests lay up to 0.23 e from those of our DFT code (about 6% of Si's, and 10% of H's). ", "in_order": [{"state": "the surface before the step", "is": "a minimum", "lengths_Å": {"Si85–N94": 1.7}, "bonded_neighbours_Å": {"Si85": "F133 1.57, F144 1.58, F142 1.59, N94 1.70", "N94": "Si85 1.70, Si91 1.74, Si88 1.75"}, "bader_charges_e": {"Si85": 3.23, "N94": -2.31}, "gap_eV": {"r²SCAN+rVV10": 4.62, "HSE06-D3(BJ)": 4.99}, "band_edges_from_the_vacuum_eV": {"r²SCAN+rVV10": {"highest_filled": -6.38, "lowest_empty": -1.76}, "HSE06-D3(BJ)": {"highest_filled": -7.04, "lowest_empty": -2.06}}, "dipole_e_Å": -1.03}, {"state": "the first arriving gas", "is": "a molecule of HF", "lengths_Å": {"F146–H147": 0.92}, "stiff_vibrations_per_cm": [4055], "bonded_neighbours_Å": {"F146": "H147 0.92", "H147": "F146 0.92"}, "bader_charges_e": {"F146": -0.77, "H147": 0.77}, "homo_lumo_gap_eV": {"r²SCAN+rVV10": 9.72, "HSE06-D3(BJ)": 10.73}}, {"state": "the second arriving gas", "is": "a molecule of HF", "lengths_Å": {"F148–H149": 0.92}, "stiff_vibrations_per_cm": [4055], "bonded_neighbours_Å": {"F148": "H149 0.92", "H149": "F148 0.92"}, "bader_charges_e": {"F148": -0.77, "H149": 0.77}, "homo_lumo_gap_eV": {"r²SCAN+rVV10": 9.72, "HSE06-D3(BJ)": 10.73}}, {"state": "the adsorbed complex", "is": "a minimum off the path, the lowest that was found with the gas whole, which may lie at another site", "energy_eV": -0.93, "lengths_Å": {"F148–H147": 3.05, "F146–H147": 0.94, "F148–H149": 0.95, "H147–F133": 1.75, "F148–H131": 2.15}, "stiff_vibrations_per_cm": [3516, 3719], "bonded_neighbours_Å": {"H131": "N98 1.02", "F133": "Si85 1.61", "F146": "H147 0.94", "H147": "F146 0.94", "F148": "H149 0.95", "H149": "F148 0.95"}, "bader_charges_e": {"H131": 0.51, "F133": -0.84, "F146": -0.78, "H147": 0.79, "F148": -0.81, "H149": 0.8, "sum over the atoms from the gas": -0.01}, "gap_eV": {"r²SCAN+rVV10": 4.6, "HSE06-D3(BJ)": 4.99}, "dipole_e_Å": -0.98}, {"state": "the path's start", "is": "a minimum", "energy_eV": -0.75, "lengths_Å": {"Si85–F146": 3.27, "F148–H147": 1.75, "N94–H149": 3.5, "F146–H147": 0.94, "F148–H149": 0.95, "Si85–N94": 1.7}}, {"state": "saddle 1", "is": "a saddle", "energy_eV": 0.27, "lengths_Å": {"Si85–F146": 2.05, "F148–H147": 1.3, "N94–H149": 1.34, "F146–H147": 1.02, "F148–H149": 1.15, "Si85–N94": 1.8}, "angles_deg": {"H147–F146–Si85": 109, "N94–Si85–F146": 90, "F146–H147–F148": 155, "H149–F148–H147": 85, "F148–H149–N94": 172, "Si85–N94–H149": 99}, "imaginary_wavenumber_per_cm": 682, "stiff_vibrations_per_cm": [1383, 1664, 2414], "bonded_neighbours_Å": {"Si85": "F133 1.58, F144 1.58, F142 1.63, F146 2.05, N94 1.80", "N94": "H149 1.34, Si85 1.80, Si91 1.82, Si88 1.83", "F146": "H147 1.02, Si85 2.05", "H147": "F146 1.02", "F148": "H149 1.15", "H149": "F148 1.15, N94 1.34"}, "bader_charges_e": {"Si85": 3.24, "N94": -2.18, "F146": -0.8, "H147": 0.76, "F148": -0.74, "H149": 0.61}, "gap_eV": {"r²SCAN+rVV10": 4.62, "HSE06-D3(BJ)": 5.0}, "dipole_e_Å": -1.23}, {"state": "intermediate 1", "is": "a minimum", "energy_eV": -0.44, "lengths_Å": {"Si85–F146": 1.69, "F148–H147": 0.95, "N94–H149": 1.04, "F146–H147": 1.59, "F148–H149": 2.06, "Si85–N94": 1.9}}, {"state": "saddle 2", "is": "a saddle", "energy_eV": -0.24, "lengths_Å": {"Si85–F146": 1.63, "F148–H147": 0.94, "N94–H149": 1.04, "F146–H147": 1.72, "F148–H149": 2.01, "Si85–N94": 2.1}, "angles_deg": {"H147–F146–Si85": 127, "N94–Si85–F146": 83, "F146–H147–F148": 147, "H149–F148–H147": 78, "F148–H149–N94": 161, "Si85–N94–H149": 91}, "stiff_vibrations_per_cm": [3230, 3717], "bonded_neighbours_Å": {"Si85": "F144 1.59, F133 1.60, F142 1.62, F146 1.63, N94 2.10", "N94": "H149 1.04, Si88 1.82, Si91 1.83, Si85 2.10", "F146": "Si85 1.63", "H147": "F148 0.94", "F148": "H147 0.94", "H149": "N94 1.04"}, "bader_charges_e": {"Si85": 3.26, "N94": -1.97, "F146": -0.84, "H147": 0.82, "F148": -0.82, "H149": 0.47}, "gap_eV": {"r²SCAN+rVV10": 4.61, "HSE06-D3(BJ)": 5.01}, "dipole_e_Å": -1.28}, {"state": "the path's end", "is": "a minimum", "energy_eV": -1.46, "lengths_Å": {"Si85–F146": 1.56, "F148–H147": 0.94, "N94–H149": 1.01, "F146–H147": 2.83, "F148–H149": 2.76, "Si85–N94": 4.36}, "stiff_vibrations_per_cm": [3558, 3736], "bonded_neighbours_Å": {"Si85": "F133 1.55, F146 1.56, F142 1.56, F144 1.58", "N94": "H149 1.01, Si91 1.69, Si88 1.70", "F146": "Si85 1.56", "H147": "F148 0.94", "F148": "H147 0.94", "H149": "N94 1.01"}, "bader_charges_e": {"Si85": 3.3, "N94": -2.0, "F146": -0.83, "H147": 0.79, "F148": -0.8, "H149": 0.47}, "gap_eV": {"r²SCAN+rVV10": 4.63, "HSE06-D3(BJ)": 5.03}, "dipole_e_Å": -1.01}, {"state": "the surface after the step", "is": "a minimum", "lengths_Å": {"N94–H149": 1.01}, "stiff_vibrations_per_cm": [3556], "bonded_neighbours_Å": {"N94": "H149 1.01, Si91 1.70, Si88 1.70", "H149": "N94 1.01"}, "bader_charges_e": {"N94": -2.01, "H149": 0.47}, "gap_eV": {"r²SCAN+rVV10": 4.6, "HSE06-D3(BJ)": 4.99}, "band_edges_from_the_vacuum_eV": {"r²SCAN+rVV10": {"highest_filled": -6.08, "lowest_empty": -1.47}, "HSE06-D3(BJ)": {"highest_filled": -6.74, "lowest_empty": -1.75}}, "dipole_e_Å": -0.78}, {"state": "the first leaving gas", "is": "a molecule of HF", "lengths_Å": {"F148–H147": 0.92}, "stiff_vibrations_per_cm": [4050], "bonded_neighbours_Å": {"H147": "F148 0.92", "F148": "H147 0.92"}, "bader_charges_e": {"H147": 0.76, "F148": -0.76}, "homo_lumo_gap_eV": {"r²SCAN+rVV10": 9.72, "HSE06-D3(BJ)": 10.73}}, {"state": "the second leaving gas", "is": "a molecule of SiF₄", "lengths_Å": {"Si85–F146": 1.56}, "bonded_neighbours_Å": {"Si85": "F133 1.56, F146 1.56, F142 1.56, F144 1.56", "F146": "Si85 1.56"}, "bader_charges_e": {"Si85": 3.3, "F146": -0.82}, "homo_lumo_gap_eV": {"r²SCAN+rVV10": 10.52, "HSE06-D3(BJ)": 11.52}}]}, "structures": {"about": "Positions in Å of the reacting groups and the atoms that hold them, with the vacuum along +z. The minima and saddles are r²SCAN+rVV10's. The slab is periodic in its plane, so two bonded atoms may be printed a cell apart.", "the path's start": "Si85 2.03 2.96 14.87; Si88 3.96 4.04 13.02; Si91 1.15 5.18 13.03; N94 2.29 3.95 13.51; F133 0.69 3.14 15.67; F142 2.10 1.41 14.50; F144 3.22 3.12 15.89; F146 2.07 6.02 16.00; H147 2.85 6.53 16.09; F148 4.41 6.98 15.45; H149 4.55 6.10 15.10", "saddle 1": "Si85 2.04 2.96 15.11; Si88 4.06 4.02 13.09; Si91 1.14 5.22 13.06; N94 2.41 4.18 13.85; F133 0.58 2.62 15.62; F142 2.24 1.57 14.29; F144 3.32 2.78 16.02; F146 1.67 4.46 16.46; H147 2.25 5.27 16.22; F148 2.97 6.02 15.43; H149 2.78 5.19 14.65", "saddle 2": "Si85 2.10 2.71 15.35; Si88 4.04 4.04 13.07; Si91 1.11 5.19 13.04; N94 2.38 4.10 13.80; F133 1.40 1.67 16.35; F142 2.17 1.58 14.18; F144 3.60 2.84 15.83; F146 1.31 3.95 16.05; H147 1.87 5.57 16.24; F148 2.41 6.26 15.90; H149 2.61 4.84 14.49", "the path's end": "Si85 0.92 1.22 16.43; Si88 3.96 4.03 13.03; Si91 1.16 5.16 12.98; N94 2.28 3.93 13.30; F133 1.58 1.63 17.78; F142 0.62 -0.32 16.48; F144 1.92 1.43 15.23; F146 -0.42 1.97 16.17; H147 0.92 4.42 15.68; F148 1.40 3.96 16.33; H149 1.93 3.10 13.76"}, "notes_on_the_results": {"doubts": ["The crystal's own narrow channels run straight through the slab, to its held back. Its lowest empty level lies at its back."]}, "run_times": ["search for the lowest product with the learned potential PET-MAD and D3(BJ), 5 runs (143 to 149 atoms): 277 to 757 s each on 16 vCPUs (AMD EPYC).", "relaxations with the learned potential PET-MAD and D3(BJ) (145 atoms): 640 s on 8 vCPUs (AMD EPYC).", "search for the step's paths with the learned potential PET-MAD and D3(BJ) (149 atoms): 4,448 s on 16 vCPUs (Intel Xeon).", "starts for a second search with the learned potential PET-MAD and D3(BJ) (149 atoms): 473 s on 8 vCPUs (AMD EPYC).", "searches for saddles and their ends with a learned potential, and not DFT (149 atoms): 87 s on one shared H100.", "single points on a second search's paths with the learned potential PET-MAD and D3(BJ) (149 atoms): 134 s on 4 vCPUs (AMD EPYC).", "first guesses at the step's saddles with the learned potential PET-MAD and D3(BJ) (147 atoms): 451 s on 16 vCPUs (AMD EPYC).", "relaxations with a learned potential, and not DFT (142 atoms): 27 s on one shared H100.", "checks of the proposed structures with the learned potential PET-MAD and D3(BJ) (147 atoms): 45 s on 8 vCPUs (AMD EPYC).", "search for adsorbed complexes with the learned potential PET-MAD and D3(BJ), 3 runs (149 atoms): 697 to 821 s each on 16 vCPUs (AMD EPYC, Intel Xeon).", "single points of a molecule or a capped cluster in HSE06-D3(BJ), ωB97M-V, r²SCAN+rVV10, in a triple-zeta basis, in PySCF, 9 runs (2 to 17 atoms): 8 to 141 s each on 8 vCPUs (AMD EPYC, Intel Xeon).", "CCSD(T) of a molecule or a capped cluster in a triple-zeta basis, with MP2 in a quadruple-zeta one, in PySCF, 5 runs (13 to 17 atoms): 199 to 1,013 s each on 16 vCPUs (AMD EPYC, Intel Xeon).", "CCSD(T) of a molecule or a capped cluster in a triple-zeta basis, with MP2 in a quadruple-zeta one, in PySCF, 4 runs (2 to 10 atoms): 5 to 36 s each on 8 vCPUs (AMD EPYC, Intel Xeon)."]}